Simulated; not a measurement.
{"formula": "PtGaTaO6", "space_group": "P4_2nm", "property": "refractive index and optical absorption", "method": {"name": "r²SCAN by independent particles, moved to HSE06's gap, without excitons, local fields, phonons or spin–orbit coupling", "program": "dft", "known_error": "In our tests on 54 crystals with direct gaps over 1.2 eV, it missed the refractive index measured below the gap by 3% on average, while Abbe numbers were about a quarter too high, and absorption near the edge was often only half the measured."}, "notes": ["If p, d or f levels of Pt form a band edge, spin–orbit coupling mixes them, which can brighten a weak or forbidden transition, though not one that parity forbids, and can shrink the spread between polarisations.", "If this gap lies between the filled and the empty d levels of Pt, excitations within that shell can absorb light far below it.", "The onsets share the error of HSE06's gap. We have no test on such crystals, and in our tests on nine compounds of Pd, Pt or Ir without moments, none an oxide, fluoride or chloride, HSE06 missed the measured gap by 0.3 eV on average, either way.", "The remaining notes are on the crystal's structure and ground state.", "In our tests on compounds of Rh, Ir, Pd, Pt or Au with oxygen or a halogen, the gap in r²SCAN was typically 30 to 50% narrower than HSE06's, which may itself be too wide."], "values": {"refractive_index_at_long_wavelengths": 2.32, "electronic_permittivity": 5.4, "refractive_index_at_589_nm": 2.41, "refractive_index_at_589_nm_by_polarisation": {"across c": 2.36, "along c": 2.52}, "birefringence_at_long_wavelengths": 0.154, "birefringence_at_589_nm": 0.166, "abbe_number": 20, "onset_of_direct_absorption_at_1_per_μm_eV": 3.25, "onset_above_band_gap_eV": 0.47, "onset_of_direct_absorption_at_10_per_μm_eV": 4.06, "direct_absorption_at_589_nm_per_μm": 0, "efficiency_of_an_ideal_solar_cell_0.5_μm_thick_by_direct_absorption_percent": 2.2}, "structure": {"cell": {"a": 4.619, "c": 9.177}, "sites": [["Pt", "2a", 0, 0, 0], ["Ga", "2a", 0, 0, 0.3332], ["Ta", "2a", 0, 0, 0.6669], ["O", "4c", 0.1928, 0.1928, 0.169], ["O", "4c", 0.1939, 0.1939, 0.5015], ["O", "4c", 0.1982, 0.1982, 0.829]], "relaxed_in": "r²SCAN", "starting_structure": "a calculated one from the Alexandria database"}, "ground_state": {"method": "r²SCAN", "program": "dft", "energy_above_hull_meV_per_atom": 27, "magnetic_order": "none"}, "notes_on_the_results": {"notes": ["Every transition is moved up by 1.26 eV, which makes the least direct gap 3.05 eV, as in HSE06. The band gap in HSE06 is 2.78 eV, and without phonons nothing is absorbed between the two.", "The transition across r²SCAN's least direct gap, at A, is forbidden or nearly so: its Kane energy 2|p|²/m is under 0.01 eV. The first transition at that point whose mean Kane energy is 1 eV or more lies 1.65 eV higher.", "Some polarisation reaches 1 per μm at 3.22 eV, and at 3.37 eV all of them do, a spread of 0.15 eV. By axis, it is first reached at 3.22 eV across c and 3.37 eV along c.", "Up to 10 eV, the mean ε₂, smoothed, has peaks of 8.7 at 5.9 eV and 8.5 at 7.4 eV.", "Sunlight (AM1.5G) offers 3.2 mA/cm² above the band gap of 2.78 eV, of which a film 500 nm thick on a mirror, with no reflection at its front, absorbs 1.0 by direct transitions. With only the radiative loss of a perfect absorber with that gap, a film's efficiency would be 2.2%.", "Spin–orbit coupling, which is left out, widens the band gap by 0.07 eV, but hardly changes the least direct one."]}, "run_times": {"this_property": ["HSE06 single point with band energies (18 atoms, 75 k-points, bands at 7 k-points): 38 s on 16 vCPUs (AMD EPYC).", "r²SCAN single point with independent-particle optics, 2 runs (18 atoms, 100 k-points): 23 s (1 k-point for the optics, 45 empty bands) and 5.7 min (67 empty bands) on 4 vCPUs (AMD EPYC).", "Together these used 34 vCPU-minutes."]}}